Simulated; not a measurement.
{"formula": "Y3AgAl3Ge2", "space_group": "P-62m", "property": "orbital make-up of the electronic states", "method": {"name": "r²SCAN, with Löwdin's projections of the states", "program": "our DFT code", "known_error": "In our tests on 61 crystals, our DFT code and VASP agreed within 0.05 eV on a centre and 1 point on a share nine times in ten, but another choice of orbitals often changes a share by 10 to 60% of itself, and typically moves a centre by 0.1 eV, or by 0.3 for an early metal's d and 0.7 for a metal's p."}, "notes": ["Our DFT code projects the states on free atoms' orbitals, made orthogonal by Löwdin's method, and our own script averages over energy, so counts and shares are approximate.", "A shell's centre is the mean energy of the middle 80% of its filled states, over all its element's atoms, and its marks are the means around their 10% and 90% points. Its count includes its share of the bonds, so a formally empty shell has one too.", "Energies are from the Fermi level, and states are counted down to −12 eV, or −17 for Y 4d, Al 3p, Ge 4s and Ge 4p. A shell may have gaps between its marks, so its centre is a mean and needn't be a level. Weight in a distant band can pull a mark far out, and the centre too.", "Densities of states are of both spins, and are converged to about 5%, except beside narrow peaks and in dips. Those at the Fermi level are averaged over about 0.1 eV, so beside a steep edge they take in its tail.", "The rest of the states lies in shells that aren't named, such as most elements' outer s, or in no orbital, as between the atoms. Most metals' empty p shells aren't projected on, so their neighbours' counts and shares take in part of that weight.", "The d shell of Y is wide enough to take in part of the neighbours' states, so its weight in the filled states and at the Fermi level can be too high."], "structure": {"cell": {"a": 7.042, "c": 4.27}, "sites": [["Y", "3f", 0.4142, 0, 0], ["Ag", "1a", 0, 0, 0], ["Al", "3g", 0.7623, 0, 0.5], ["Ge", "2d", "1/3", "2/3", 0.5]], "relaxed_in": "r²SCAN", "starting_structure": "a calculated one from the Open Quantum Materials Database"}, "values": {"filled_shells": {"Y 4d": {"electrons_per_atom": 2.2, "centre_eV": -2.57, "lower_mark_eV": -7.2, "upper_mark_eV": -0.3}, "Ag 4d": {"electrons_per_atom": 9.7, "centre_eV": -6.28, "lower_mark_eV": -6.8, "upper_mark_eV": -5.3}, "Al 3p": {"electrons_per_atom": 2.3, "centre_eV": -3.46, "lower_mark_eV": -8.2, "upper_mark_eV": -0.8}, "Ge 4s": {"electrons_per_atom": 1.3, "centre_eV": -9.11, "lower_mark_eV": -10.2, "upper_mark_eV": -4.8}, "Ge 4p": {"electrons_per_atom": 3.0, "centre_eV": -3.07, "lower_mark_eV": -5.6, "upper_mark_eV": -1.4}}, "states_at_the_fermi_level_per_eV_per_atom": 0.39, "mean_states_per_eV_per_atom_in_ranges_from_the_fermi_level": {"−1.5 to 0 eV": 0.32, "−0.3 to 0 eV": 0.45, "0 to 0.3 eV": 0.34, "0 to 1.5 eV": 0.51}, "shares_at_the_fermi_level_percent": {"Y 4d": 51, "Al 3p": 19, "Ge 4p": 14, "Ag 4d": 3, "Ge 4s": 2, "the rest": 11}, "states_at_the_fermi_level_per_eV_per_atom_of_its_element": {"Y 4d": 0.6, "Ag 4d": 0.11, "Al 3p": 0.22, "Ge 4s": 0.027, "Ge 4p": 0.24}}, "ground_state": {"method": "r²SCAN", "program": "our DFT code", "energy_above_hull_meV_per_atom": 0, "magnetic_order": "none"}, "notes_on_the_results": {"notes": ["Within 1.5 eV of the Fermi level the density of states, per eV and atom and averaged over about 0.1 eV, is highest (1.09) at +1.10 eV. It stays above half of that from +0.88 to +1.38 eV. Within 1.5 eV of the Fermi level it is lowest (0.11) at −0.95 eV."]}, "run_times": {"this_property": ["Our DFT code, r²SCAN single point with density of states (9 atoms, 288 k-points, 1,815-point k-mesh for the density of states): 16 s on 16 vCPUs (AMD EPYC)."]}}